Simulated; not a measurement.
{"formula": "LaTiPO", "space_group": "P4/nmm", "property": "orbital make-up of the electronic states", "method": {"name": "r²SCAN, with Löwdin's projections of the states", "program": "our DFT code", "known_error": "In our tests on 61 crystals, our DFT code and VASP agreed within 0.05 eV on a centre and 1 point on a share nine times in ten, but another choice of orbitals often changes a share by 10 to 60% of itself, and typically moves a centre by 0.1 eV, or by 0.3 for an early metal's d and 0.7 for a metal's p."}, "notes": ["Our DFT code projects the states on free atoms' orbitals, made orthogonal by Löwdin's method, and our own script averages over energy, so counts and shares are approximate.", "A shell's centre is the mean energy of the middle 80% of its filled states, over all its element's atoms, and its marks are the means around their 10% and 90% points. Its count includes its share of the bonds, so a formally empty shell has one too.", "What a shell has below the lowest energy that is counted, as in the 2s bands of N, O and F, is left out, so its count can be short.", "Energies are from the Fermi level, and states are counted down to −12 eV. A shell may have gaps between its marks, so its centre is a mean and needn't be a level. Weight in a distant band can pull a mark far out, and the centre too.", "Densities of states are of both spins, and are converged to about 5%, except beside narrow peaks and in dips. Those at the Fermi level are averaged over about 0.1 eV, so beside a steep edge they take in its tail.", "The rest of the states lies in shells that aren't named, such as most elements' outer s, or in no orbital, as between the atoms. Most metals' empty p shells aren't projected on, so their neighbours' counts and shares take in part of that weight.", "The d shell of La is wide enough to take in part of the neighbours' states, so its weight in the filled states and at the Fermi level can be too high.", "The f shell of La is empty in the free atom, so its count is mixed in from other states, and its weight in the filled states and at the Fermi level depends much on the projection."], "structure": {"origin_choice": 2, "cell": {"a": 4.1, "c": 8.984}, "sites": [["La", "2c", 0.25, 0.25, 0.3661], ["Ti", "2a", 0.75, 0.25, 0], ["P", "2c", 0.25, 0.25, 0.8458], ["O", "2b", 0.75, 0.25, 0.5]], "relaxed_in": "r²SCAN", "starting_structure": "a calculated one from the Open Quantum Materials Database"}, "values": {"filled_shells": {"La 5d": {"electrons_per_atom": 1.4, "centre_eV": -4.44, "lower_mark_eV": -6.3, "upper_mark_eV": -1.7}, "La 4f": {"electrons_per_atom": 0.2, "centre_eV": -3.84, "lower_mark_eV": -5.0, "upper_mark_eV": -1.8}, "Ti 3d": {"electrons_per_atom": 2.9, "centre_eV": -1.86, "lower_mark_eV": -5.3, "upper_mark_eV": -0.2}, "P 3p": {"electrons_per_atom": 4.0, "centre_eV": -3.38, "lower_mark_eV": -4.7, "upper_mark_eV": -2.6}, "O 2p": {"electrons_per_atom": 4.7, "centre_eV": -4.43, "lower_mark_eV": -5.1, "upper_mark_eV": -3.4}}, "states_at_the_fermi_level_per_eV_per_atom": 0.48, "mean_states_per_eV_per_atom_in_ranges_from_the_fermi_level": {"−1.5 to 0 eV": 0.33, "−0.3 to 0 eV": 0.44, "0 to 0.3 eV": 0.48, "0 to 1.5 eV": 0.53}, "shares_at_the_fermi_level_percent": {"Ti 3d": 73, "La 5d": 10, "P 3p": 8, "La 4f": 2, "O 2p": 2, "the rest": 6}, "states_at_the_fermi_level_per_eV_per_atom_of_its_element": {"La 5d": 0.19, "La 4f": 0.046, "Ti 3d": 1.4, "P 3p": 0.15, "O 2p": 0.03}}, "ground_state": {"method": "r²SCAN", "program": "our DFT code", "energy_above_hull_meV_per_atom": 53, "magnetic_order": "none"}, "notes_on_the_results": {"notes": ["Within 1.5 eV of the Fermi level the density of states, per eV and atom and averaged over about 0.1 eV, is highest (0.77) at +0.70 eV. It stays above half of that from −0.42 to +0.93 eV. Unaveraged, it is under 0.002, as in a gap or a very light band, from about −2.37 to −1.32 eV."]}, "run_times": {"this_property": ["Our DFT code, r²SCAN single point with density of states (8 atoms, 324 k-points, 2,048-point k-mesh for the density of states): 15 s on 16 vCPUs (AMD EPYC)."]}}